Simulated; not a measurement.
{"material": "amorphous Zn₄₇Sn₃₇W₁₆ oxide", "family": "amorphous oxide semiconductors", "design": {"base": "Zn", "second": "Sn", "second_percent": 37, "third": "W", "third_percent": 16, "fourth": null, "fourth_percent": 0}, "nominal_atomic_percent": {"O": 62.83, "Sn": 13.75, "W": 5.95, "Zn": 17.47}, "method": "One cell of this glass, which learned potentials quenched from the melt and DFT then relaxed. One cell's values scatter about the glass's. Springs kept the hot anions from pairing. So fast a quench leaves more disorder than a real glass has, and the composition may really crystallise or unmix. VASP then calculated the cells in r²SCAN+rVV10 at one k-point, without spin. A cell counts as relaxed if no force is over 0.15 eV/Å. A learned potential proposes how the ions follow a strain or a field, and directions in which it slides are pinned. That can leave one cell's modulus a fifth too high. The moduli are Voigt's averages, an upper bound. Neighbours are counted within 1.32 times the cation's usual distance to its three nearest anions, and their means are over the cations. The mean bond length averages each kind of bond's median. The formation energy is from the elements' crystals and molecules, whose runs had their own cutoff and k-meshes, with no correction. The electrons' responses are plain r²SCAN's. The spectrum is of independent electrons on a finer mesh, with the empty bands raised by HSE06's shift. Tauc's line is fitted where α is 30,000 to 200,000 per cm, and no gap is given where it ends well below the cells' lowest transitions. The index is at 633 nm, from ε∞ in a finite field, with that spectrum's dispersion.", "check_against_measurements": {"summary": "Against measurements on dense films and bulk glasses of oxides and oxynitrides, this method's mean error, and its root-mean-square error in a change, were: density 1% low and 5% (45 cases); Young's modulus 18% low and 21% (29 cases); index 1% high and 3% (34 cases); dielectric constant κ 3% low and 37% (76 cases); Tauc gap 13% low and 23% (31 cases, and 1 with no value). Over amorphous materials of all sorts, they were 1% high and 2% for 50 bond lengths, and 1% high and 13% for 53 coordination numbers. No formation energy or thermal conductivity was compared.", "properties": {"density": {"bar": "met", "least_change_taken_as_resolved": "12%"}, "Young's modulus": {"bar": "missed, with an error in a change of 21% (23% among films), against a bar of 11% and 64% for predicting no change", "least_change_taken_as_resolved": "26%"}, "refractive index": {"bar": "missed, with an error in a change of 4.1% among films, against a bar of 3.5% and 19% for predicting no change", "least_change_taken_as_resolved": "7%"}, "dielectric constant κ": {"bar": "missed, with an error in a change of 37% (45% among films), against a bar of 15% and 90% for predicting no change", "least_change_taken_as_resolved": "57%"}, "mean bond length": {"bar": "missed, with an error in a change of 2.7% among films, against a bar of 2% and 22% for predicting no change", "least_change_taken_as_resolved": "4%"}, "mean coordination number": {"bar": "missed, with an error in a change of 13% (15% among films), against a bar of 10% and 69% for predicting no change", "least_change_taken_as_resolved": "17%"}}}, "atoms_in_the_cell": {"O": 63, "Sn": 14, "W": 6, "Zn": 17}, "density_g_per_cm3": 6.653, "youngs_modulus_gpa": 113.165, "mean_coordination": 5.189, "mean_bond_length_angstrom": 2.009, "formation_energy_ev_per_atom": -1.821, "bulk_modulus_gpa": 109.329, "shear_modulus_gpa": 42.624, "failures": [], "structure_from_the_learned_potential": {"cubic_cell_side_angstrom": 10.698, "positions_angstrom": {"O": [[3.814, 9.833, 7.94], [9.657, 9.482, 1.853], [2.78, 5.322, 10.012], [10.302, 5.842, 8.74], [7.762, 9.206, 4.954], [1.094, 10.611, 8.275], [0.445, 3.04, 9.869], [2.715, 2.939, 4.928], [0.301, 6.473, 0.828], [10.216, 1.557, 1.083], [9.231, 4.48, 0.341], [5.475, 0.668, 1.157], [2.14, 7.899, 4.791], [2.511, 10.418, 5.296], [10.239, 1.055, 6.302], [3.662, 6.948, 1.315], [2.191, 2.101, 7.363], [10.665, 2.282, 4.03], [7.959, 0.066, 0.177], [6.006, 4.198, 6.434], [7.925, 4.744, 2.744], [10.643, 3.645, 7.074], [8.281, 1.202, 3.396], [2.585, 4.728, 7.443], [6.808, 6.672, 5.537], [7.311, 2.531, 0.56], [7.574, 6.348, 7.981], [5.453, 6.058, 10.359], [3.224, 1.949, 9.98], [10.652, 4.739, 2.695], [5.23, 3.46, 8.944], [6.93, 8.929, 1.861], [9.868, 8.731, 10.056], [8.122, 3.447, 8.497], [5.538, 0.651, 3.834], [1.417, 8.24, 2.443], [10.673, 9.632, 4.341], [1.613, 10.4, 0.235], [4.477, 8.933, 10.44], [1.1, 4.838, 5.058], [8.645, 4.309, 5.468], [7.12, 8.505, 9.772], [5.996, 0.93, 9.006], [5.073, 3.216, 1.526], [2.014, 7.896, 9.97], [7.548, 1.398, 6.278], [1.52, 8.08, 7.282], [8.311, 6.899, 0.783], [5.527, 5.927, 3.417], [2.219, 2.786, 1.739], [9.645, 6.8, 6.146], [6.73, 9.426, 7.289], [4.878, 9.016, 5.462], [6.102, 3.118, 3.98], [1.452, 0.275, 2.74], [9.407, 6.885, 3.238], [4.977, 1.339, 6.43], [9.246, 1.029, 8.979], [3.728, 9.412, 2.954], [2.768, 5.063, 3.006], [4.438, 7.275, 8.327], [9.534, 9.116, 7.319], [4.088, 6.456, 5.869]], "Sn": [[5.254, 2.155, 10.529], [1.469, 1.698, 0.325], [9.071, 4.962, 7.466], [1.434, 3.489, 3.352], [10.155, 0.644, 2.921], [3.403, 8.183, 6.664], [6.395, 2.514, 7.536], [9.077, 2.578, 10.309], [7.964, 7.94, 6.58], [6.806, 4.857, 4.583], [5.643, 9.641, 8.935], [6.564, 1.856, 2.448], [6.307, 10.565, 5.512], [0.626, 8.636, 0.697]], "W": [[8.15, 9.119, 0.546], [3.83, 6.819, 10.233], [2.15, 9.584, 3.727], [1.65, 3.572, 6.52], [10.137, 0.108, 7.75], [9.2, 5.608, 1.812]], "Zn": [[2.593, 9.741, 9.439], [0.313, 7.596, 8.683], [2.729, 5.98, 4.685], [5.479, 5.884, 7.22], [0.578, 4.994, 10.165], [3.27, 3.656, 9.021], [5.334, 7.499, 4.425], [3.211, 0.622, 6.838], [0.327, 8.283, 5.778], [1.814, 6.369, 2.028], [4.579, 4.89, 2.153], [9.043, 8.691, 3.636], [4.526, 2.215, 4.696], [5.036, 9.57, 1.584], [10.017, 5.578, 4.613], [8.97, 2.26, 5.174], [7.274, 6.477, 9.881]]}}, "structure_relaxed_by_dft": {"cubic_cell_side_angstrom": 10.683, "positions_angstrom": {"O": [[3.823, 9.82, 7.933], [9.645, 9.458, 1.848], [2.754, 5.315, 10.023], [10.267, 5.839, 8.742], [7.756, 9.188, 4.942], [1.098, 10.617, 8.288], [0.432, 3.035, 9.871], [2.71, 2.928, 4.91], [0.294, 6.479, 0.817], [10.202, 1.541, 1.093], [9.174, 4.483, 0.314], [5.437, 0.668, 1.155], [2.119, 7.892, 4.79], [2.511, 10.416, 5.29], [10.223, 1.06, 6.294], [3.667, 6.934, 1.331], [2.17, 2.096, 7.338], [10.656, 2.278, 4.027], [7.938, 0.089, 0.213], [6.001, 4.192, 6.425], [7.932, 4.732, 2.757], [10.621, 3.66, 7.065], [8.262, 1.198, 3.391], [2.589, 4.721, 7.436], [6.799, 6.667, 5.521], [7.292, 2.531, 0.574], [7.549, 6.341, 7.978], [5.447, 6.046, 10.345], [3.217, 1.94, 9.948], [10.656, 4.681, 2.614], [5.229, 3.459, 8.932], [6.915, 8.91, 1.874], [9.849, 8.752, 10.036], [8.106, 3.43, 8.49], [5.532, 0.634, 3.818], [1.422, 8.228, 2.44], [10.659, 9.634, 4.326], [1.615, 10.378, 0.231], [4.479, 8.906, 10.429], [1.093, 4.828, 5.03], [8.619, 4.302, 5.463], [7.13, 8.507, 9.753], [6.004, 0.93, 9.007], [5.055, 3.23, 1.517], [2.029, 7.886, 9.963], [7.546, 1.381, 6.277], [1.523, 8.087, 7.283], [8.311, 6.914, 0.805], [5.538, 5.939, 3.383], [2.248, 2.747, 1.736], [9.627, 6.784, 6.145], [6.717, 9.408, 7.278], [4.864, 9.01, 5.453], [6.09, 3.106, 3.978], [1.456, 0.272, 2.73], [9.454, 6.861, 3.234], [4.975, 1.339, 6.425], [9.214, 1.024, 8.976], [3.74, 9.39, 2.959], [2.765, 5.05, 2.988], [4.421, 7.255, 8.32], [9.527, 9.098, 7.307], [4.083, 6.445, 5.854]], "Sn": [[5.236, 2.159, 10.517], [1.47, 1.686, 0.321], [9.042, 4.951, 7.461], [1.445, 3.472, 3.331], [10.138, 0.634, 2.935], [3.404, 8.168, 6.659], [6.388, 2.507, 7.524], [9.056, 2.564, 10.315], [7.945, 7.925, 6.575], [6.786, 4.853, 4.569], [5.644, 9.636, 8.93], [6.541, 1.853, 2.442], [6.3, 10.549, 5.502], [0.63, 8.627, 0.693]], "W": [[8.143, 9.114, 0.555], [3.821, 6.82, 10.222], [2.152, 9.571, 3.723], [1.641, 3.571, 6.496], [10.124, 0.113, 7.746], [9.204, 5.591, 1.8]], "Zn": [[2.61, 9.733, 9.429], [0.292, 7.592, 8.663], [2.726, 5.983, 4.658], [5.457, 5.865, 7.225], [0.597, 4.991, 10.142], [3.274, 3.679, 9.019], [5.335, 7.505, 4.398], [3.204, 0.628, 6.84], [0.321, 8.272, 5.775], [1.806, 6.358, 2.023], [4.573, 4.924, 2.114], [9.029, 8.658, 3.627], [4.502, 2.19, 4.673], [5.03, 9.542, 1.585], [9.997, 5.552, 4.608], [8.942, 2.264, 5.156], [7.274, 6.459, 9.892]]}}, "run_times": ["melt and quench on the learned potential PET-MAD-S 1.6 (with VASP's single points, to correct its pressure), 6 runs (100 to 102 atoms): 2,713 to 5,957 s each on 16 vCPUs (AMD EPYC, Intel Xeon).", "r²SCAN+rVV10 relaxation in VASP, 6 runs (100 to 102 atoms): 2,412 to 5,924 s each on 16 vCPUs (AMD EPYC, Intel Xeon).", "r²SCAN response to a field in VASP, 4 runs (100 to 102 atoms): 1,800 to 4,281 s each on 16 vCPUs (AMD EPYC, Intel Xeon).", "r²SCAN+rVV10 force constants in VASP, 4 runs (100 to 102 atoms): 1,633 to 2,125 s each on 16 vCPUs (AMD EPYC, Intel Xeon).", "r²SCAN+rVV10 elastic constants in VASP, 6 runs (100 to 102 atoms): 2,973 to 4,057 s each on 16 vCPUs (AMD EPYC, Intel Xeon).", "HSE06 levels in VASP, 4 runs (100 to 102 atoms): 238 to 381 s each on 16 vCPUs (AMD EPYC, Intel Xeon).", "r²SCAN optical spectrum in VASP, 4 runs (100 to 102 atoms): 1,722 to 2,412 s each on 16 vCPUs (AMD EPYC, Intel Xeon)."]}